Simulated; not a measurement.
{"formula": "Li4FePdO6", "space_group": "C2", "property": "band gap", "method": {"name": "HSE06, without phonons or spin–orbit coupling", "program": "dft", "known_error": "In our tests on 44 magnetic insulators of 3d metals, HSE06 missed the measured gap, mostly an edge of absorption, by 0.7 eV on average, and was usually too wide."}, "notes": ["The least direct gap is taken within one spin.", "HSE06's band edges were sought on its k-mesh, at points where the ground state's bands lie at or near their edges, and where its own levels pointed to a narrower gap. So a place that symmetry doesn't fix is usually taken from those bands, and is only rough.", "HSE06 can hold up moments and open a false gap in a compound that is really a metal, as many with one d electron or a mixed valence are.", "Coordinates of k are in the reciprocal axes of the conventional cell.", "The remaining notes are on the crystal's structure and ground state.", "r²SCAN+U can choose the wrong magnetic order, or give one to a crystal that really has none."], "caution": "The crystal's structure or ground state is in some doubt; see the notes after the results.", "structure": {"cell": {"a": 5.02, "b": 8.799, "c": 5.036, "beta": 108.85}, "sites": [["Li", "2a", 0, 0, 0], ["Li", "2a", 0, 0.321, 0], ["Li", "2a", 0, 0.6728, 0], ["Li", "2b", 0, 0.1663, 0.5], ["Fe", "2b", 0, 0.494, 0.5], ["Pd", "2b", 0, 0.8285, 0.5], ["O", "4c", 0.2289, 0.6629, 0.7332], ["O", "4c", 0.235, 0.4899, 0.2779], ["O", "4c", 0.2506, 0.3395, 0.7403]], "relaxed_in": "r²SCAN+U (U = 2.5 eV on Fe)", "starting_structure": "a calculated one from the Open Quantum Materials Database"}, "values": {"band_gap_eV": 1.25, "gap_type": "indirect", "valence_top_at": "near k = (0.38, 1, −0.32)", "conduction_bottom_at": "near k = (0.35, 0, −0.28)", "least_direct_gap_eV": 1.43, "least_direct_gap_at": "near k = (0.6, 0, −0.61)", "sizes_of_the_largest_moments_within_atomic_spheres_μB": {"Fe": 3.37, "O": 0.11}}, "ground_state": {"method": "r²SCAN+U", "program": "dft", "energy_above_hull_meV_per_atom": 15, "band_gap_eV": 0.1, "magnetic_order": "ferromagnetic", "kind_of_order_is_decided_in_this_method": false}, "notes_on_the_results": {"notes": ["Both edges belong to the majority spin.", "The remaining notes are on the crystal's structure and ground state.", "The magnetic order is undecided, since the lowest states are too close to rank with confidence.", "The gap depends on the order: in r²SCAN+U and on the same k-points, another state, with opposed spins and no net moment, has a gap that is 0.19 eV wider."]}, "run_times": {"this_property": ["HSE06 single point with band energies, 3 runs (12 atoms, 4×4×4 k-mesh, spin-polarised): from 43 s (bands at 4 k-points) to 57 s (bands at 10 k-points) on 16 vCPUs (Intel Xeon), summing to 2.4 min."]}}